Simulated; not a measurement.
{"title": "I₂ breaking the last Si–Ge back bond of (*Ge)SiI₃, on Ge(111), with one H on each top Ge atom", "sort": "cleavage of the last back bond", "process": "chemical etching, by neutral molecules or atoms in a vacuum, with no ions, light or solvent", "equation": "(*Ge)SiI₃ + I₂(g) → *GeI + SiI₄(g)", "notation": "A star marks an atom that is bound to the rest of the solid, a dot a dangling bond, and (g) one molecule or atom in the gas.", "surface": "Ge(111), with one H on each top Ge atom. In place of one H, a further Si atom with I, I and I was bound to the surface.", "molecules": ["I₂, iodine"], "series": [{"series": "A molecule breaks one of a surface atom's bonds (the proton's relay: none; the surface: Ge(111), with one H on each top Ge atom; the site: 1; the bond: to *Ge (a back bond); the atom's end groups: I₃; the atom's bonds to the solid: 1; the added atom: Si)", "what_changes": "the etchant", "here": "I₂"}, {"series": "A molecule breaks one of a surface atom's bonds (the etchant: X₂; the proton's relay: none; the surface: Ge(111), with one H on each top Ge atom; the site: 1; the bond: to *Ge (a back bond); the atom's end groups: X₃; the atom's bonds to the solid: 1; the added atom: Si)", "what_changes": "the halogen X", "here": "I"}], "method": {"slab": "The slab was cut from the bulk crystal, with 3 bilayers and an H-capped back. The lowest bilayer and its H are held. For this record DFT relaxed all but the 27 held atoms of the slab's 75 (Ge₅₄SiH₁₇I₃), in a periodic cell of 12.00 by 12.00 Å at 120° (1.25 nm²) that is 30 Å high. The cell's sides and the held atoms' places were set beforehand, with our DFT code, another plane-wave PAW code.", "dft": "Plane-wave PAW DFT in VASP 6.6.1, with a cutoff of 500 eV, a 2×2 mesh of k-points shifted from Γ by 0.5 and 0.5 of a step, Gaussian smearing of 0.01 eV and a dipole correction. Each gas is one molecule in a box, at the same cutoff. The PAW datasets are VASP's Ge_GW, Ge_d, H_GW, I and Si, whose projectors are applied in real space on slabs. Of an element's two, the one with the d shell as valence is for its atoms in the bonds that the search named, those that leave, those bound to N, O or F before the step, and a gas's. Structures were converged on r²SCAN+rVV10's own forces, to 0.045 eV/Å unless a doubt says otherwise, by our optimiser, in which a learned potential only chooses the next point. Each energy is then a single point from a fresh start, with its total moment held at a whole number. Where a closed shell on a slab had orbitals that polarise easily, or a narrow gap, a start with opposed moments was tried too, and a triplet if that won, if the gap was narrow or, in r²SCAN+rVV10, if one atom had filled and empty levels close together. A molecule with a small gap was tried at other total moments. Other methods began from r²SCAN+rVV10's moments, and on a slab kept an open shell's total. The lowest state is given, and that search can miss a lower one. The values in HSE06-D3(BJ), rev-vdW-DF2 and RPBE are such single points on r²SCAN+rVV10's structures, and not those methods' own minima or saddles. RPBE has no dispersion term, so can put a state that dispersion binds, as it does a large adsorbed molecule, far too high. Short launches in RPBE start each run, seed its spins, and print the charges of r²SCAN+rVV10's orbitals, which they then hold still. Their energies and forces, of which VASP can warn, aren't used. HSE06's exact exchange is on VASP's coarser grid (PRECFOCK = Fast), which by an estimate puts about 1% of such cases off by 0.02 to 0.05 eV, or over 10% of a small value.", "search": "Paths were searched with the potential PET-MAD (PET-MAD-S 1.6, learned from r²SCAN without spin), with D3(BJ) added. From 1 choice of reacting atoms it relaxed 96 poses with the bonds half made, tried to climb from 2 of them to saddles, and drove the bonds from 26 other starts, and found 2 paths, repeats included. 2 of the lowest paths were then tried in DFT. The record gives one that runs downhill from the gas if there is one, and otherwise the lowest, preferring those without side reactions. Each saddle has a negative curvature in DFT, and was followed down on both sides. A lower path, or another reaction altogether, may exist. Any barrier between the gas and the path's start wasn't searched for in DFT. Beside those counts, a second search from 23 new starts, with another learned potential, offered DFT two further paths. The path that is given came from it. Paths that begin after some other reaction were refused. The lowest product was also sought by a second search, from new starts.", "clusters": "A value “on a cluster” is the slab's in HSE06-D3(BJ), plus the named method's less HSE06-D3(BJ)'s on H9Ge4I5Si, which is cut from each structure around the reacting atoms, with H on its 9 cut bonds. A gas is its own cluster. Those runs are PySCF's, all-electron and scalar-relativistic (X2C), with density fitting and no counterpoise correction. The functionals are in x2c-TZVPPall with added diffuse functions, and the VV10 and rVV10 terms are evaluated on densities that were converged without them. Whatever the cluster leaves out, such as most of a molecule's binding by dispersion, stays the hybrid's. As a test of the cut, the change from r²SCAN+rVV10 to HSE06-D3(BJ) in the barrier differs by 0.07 eV between cluster and slab, or 4% of that value. In six steps of deposition, ωB97M-V's values on a cluster lay a mean 0.07 eV (6%) from its values on the whole slab in our DFT code, mostly binding more, and 0.19 eV (25%) for one adsorption.", "zero_point_terms": "They are harmonic, from the vibrations of 10 atoms at and around the reacting bonds, with all the others held. DFT's are from central differences of 0.03 Å, which soften the turning of an X–H, so that a free H₂'s or HF's reads up to about 200i cm⁻¹. "}, "known_errors": ["Where 17 saddles from the same search were set against experiments, mostly for small molecules on silicon and metals, r²SCAN+rVV10's energy from the gas was off by 0.38 eV on average (70% of their mean size), and too low in 16. Against seven measured activation energies of eliminations from silanes, halodisilanes and germanes in the gas, r²SCAN+rVV10 with zero-point terms was off by 0.18 eV on average (8%), and missed our mark on the changes between like reactions (0.28 eV off, or about 100% of their mean size). On those molecules ωB97M-V (7%) and CCSD(T) (5%) met our marks. The highest step of one atom's removal didn't predict the measured activation energies of eight whole etches of Si and SiO₂, and missed our mark. Three of those, all by halogens or their atoms, had a stage for which no path to a stable product was found, and the other five were off by 0.8 eV on average (about 80%). These checks, and any counts of repeated searches, are from calculations in our DFT code, another code. The quickest 26 of 28 steps that were searched afresh in both codes had the same sort of outcome, though in one a search found only a part of the path. Their r²SCAN+rVV10 barriers and other energies differed by a mean 0.018 eV (under 2%), and by at most 0.05 eV but for two reaction energies (0.13 and 0.28 eV), whose searches probably found different products. The other 2 weren't compared.", "In a random 44 steps with a whole barrier, a harder search from another seed moved that by a mean 0.04 eV (3%), and lowered no highest saddle by over 0.05 eV, but in two it found only a barrier 0.3 or 0.5 eV (5 or 48%) higher. Of eight with a partial or stray path, it lowered one by 1.05 eV (75% of those barriers' mean). Of 11 with no barrier, it gave a saddle in one. ", "Energies are electronic ones, extrapolated to no smearing, with no zero-point, thermal or entropy terms and no spin–orbit coupling. They hold for this slab and coverage, and the slab's size wasn't varied for this case."], "doubts": ["In this step both of the molecule's halves form new bonds. A step in which one atom is taken and the rest escapes as a radical wasn't searched, and may be easier."], "reacting_bonds": {"mechanism_searched": "The reacting Si atom gains I, and the Ge atom from which it parts gains I.", "site_and_mechanism": "directly", "bonds_to_form": ["Si72–I76", "Ge46–I77"], "bonds_to_break": ["I76–I77", "Si72–Ge46"]}, "outcome": "Two saddles were found on the path.", "values": [{"quantity": "barrier", "definition": "The energy of saddle 1 less that of the path's start. It's the path's largest rise from a minimum to a later saddle.", "eV": {"r²SCAN+rVV10": 1.69, "HSE06-D3(BJ)": 1.81, "rev-vdW-DF2": 1.42, "RPBE": 1.37, "ωB97M-V on a cluster": 2.15}, "agreement": "The slab's 3 methods with dispersion span 0.39 eV, or 23% of r²SCAN+rVV10's value.", "zero_point_term_to_add_eV": {"r²SCAN+rVV10": -0.02}}, {"quantity": "saddle's energy from the gas", "definition": "The energy of saddle 1 less that of the reactants apart. It's negative where the saddle lies below the gas's level.", "eV": {"r²SCAN+rVV10": 1.19, "HSE06-D3(BJ)": 1.11, "rev-vdW-DF2": 0.84, "RPBE": 1.52, "ωB97M-V on a cluster": 1.57}, "agreement": "The slab's 3 methods with dispersion agree on the sign, and span 0.35 eV, or 29% of r²SCAN+rVV10's value. RPBE, without dispersion, has the same sign as r²SCAN+rVV10.", "zero_point_term_to_add_eV": {"r²SCAN+rVV10": -0.01}}, {"quantity": "reverse barrier", "definition": "The energy of saddle 1 less that of the path's end. It's the largest such rise on the way back from the path's end.", "eV": {"r²SCAN+rVV10": 2.9, "HSE06-D3(BJ)": 2.82, "rev-vdW-DF2": 2.4, "RPBE": 2.97, "ωB97M-V on a cluster": 3.32}, "agreement": "The slab's 3 methods with dispersion span 0.50 eV, or 17% of r²SCAN+rVV10's value.", "zero_point_term_to_add_eV": {"r²SCAN+rVV10": -0.03}}, {"quantity": "largest rise", "definition": "Each method's own largest rise from one state to a later one, between the reactants and the products, among the states that it calculated. In r²SCAN+rVV10 it's from the path's start to saddle 1.", "eV": {"r²SCAN+rVV10": 1.69, "HSE06-D3(BJ)": 1.81, "rev-vdW-DF2": 1.42, "RPBE": 1.52, "ωB97M-V on a cluster": 2.15}, "agreement": "The slab's 3 methods with dispersion span 0.39 eV, or 23% of r²SCAN+rVV10's value.", "zero_point_term_to_add_eV": {"r²SCAN+rVV10": -0.02}}, {"quantity": "adsorption energy", "definition": "The energy of the path's start less that of the reactants apart. It's negative where the gas binds, before it reacts. Only places near the reacting sites were searched.", "eV": {"r²SCAN+rVV10": -0.51, "HSE06-D3(BJ)": -0.7, "rev-vdW-DF2": -0.58, "RPBE": 0.15, "ωB97M-V on a cluster": -0.58}, "agreement": "The slab's 3 methods with dispersion agree on the sign, and span 0.19 eV, or 37% of r²SCAN+rVV10's value. RPBE, without dispersion, has the opposite sign to r²SCAN+rVV10.", "zero_point_term_to_add_eV": {"r²SCAN+rVV10": 0.01}}, {"quantity": "reaction energy", "definition": "The energy of the products apart less that of the reactants apart. It's negative where the step releases energy. The surface after was relaxed from this path's end, and may not be in its lowest form.", "eV": {"r²SCAN+rVV10": -1.3, "HSE06-D3(BJ)": -0.98, "rev-vdW-DF2": -1.08, "RPBE": -1.69, "ωB97M-V on a cluster": -1.07}, "agreement": "The slab's 3 methods with dispersion agree on the sign, and span 0.32 eV, or 25% of r²SCAN+rVV10's value. RPBE, without dispersion, has the same sign as r²SCAN+rVV10.", "zero_point_term_to_add_eV": {"r²SCAN+rVV10": 0.01}}, {"quantity": "reaction energy before anything leaves", "definition": "The energy of the path's end less that of the reactants apart.", "eV": {"r²SCAN+rVV10": -1.72, "HSE06-D3(BJ)": -1.71, "rev-vdW-DF2": -1.56, "RPBE": -1.45, "ωB97M-V on a cluster": -1.75}, "agreement": "The slab's 3 methods with dispersion agree on the sign, and span 0.16 eV, or 9% of r²SCAN+rVV10's value. RPBE, without dispersion, has the same sign as r²SCAN+rVV10.", "zero_point_term_to_add_eV": {"r²SCAN+rVV10": 0.01}}, {"quantity": "desorption energy of what leaves", "definition": "The energy of the products apart less that of the path's end. It includes the surface's relaxation afterwards, and no barrier to it was searched for.", "eV": {"r²SCAN+rVV10": 0.42, "HSE06-D3(BJ)": 0.73, "rev-vdW-DF2": 0.48, "RPBE": -0.24, "ωB97M-V on a cluster": 0.68}, "agreement": "The slab's 3 methods with dispersion agree on the sign, and span 0.31 eV, or 74% of r²SCAN+rVV10's value. RPBE, without dispersion, has the opposite sign to r²SCAN+rVV10.", "zero_point_term_to_add_eV": {"r²SCAN+rVV10": -0.01}}], "rate_constants": {"about": "log₁₀ of rates in s⁻¹ over one saddle at one site, by harmonic transition-state theory. Each takes its method's energies, and r²SCAN+rVV10's quantum vibrations of the atoms that the zero-point terms cover, with those under 50 cm⁻¹ raised to that. The spread is that of the methods with dispersion. It isn't the whole error, since tunnelling, other paths, anharmonic motion and the other atoms' entropy are left out. None is given where a barrier is too low for the theory, or from a molecule that the method binds by under 3kT. They haven't been checked against measurements, and aren't rates of growth or etching.", "tables": [{"of": "From the gas over saddle 1. It's for a free site and an ideal gas at 1 Torr, and holds while adsorbed molecules mostly desorb again. None is given where they would mostly fill the site.", "rates": [{"celsius": 25, "log10_per_second": {"r²SCAN+rVV10": -18.9, "HSE06-D3(BJ)": null, "rev-vdW-DF2": -13.0, "RPBE": -24.5, "ωB97M-V on a cluster": -25.5}}, {"celsius": 250, "log10_per_second": {"r²SCAN+rVV10": -10.0, "HSE06-D3(BJ)": -9.2, "rev-vdW-DF2": -6.6, "RPBE": -13.2, "ωB97M-V on a cluster": -13.7}, "spread_in_decades": 7.1}, {"celsius": 600, "log10_per_second": {"r²SCAN+rVV10": -5.1, "HSE06-D3(BJ)": -4.6, "rev-vdW-DF2": -3.0, "RPBE": -7.0, "ωB97M-V on a cluster": -7.3}, "spread_in_decades": 4.3}]}, {"of": "From the path's start over saddle 1. The molecule can desorb instead, so this doesn't rank gases by how readily they react.", "rates": [{"celsius": 25, "log10_per_second": {"r²SCAN+rVV10": -16.1, "HSE06-D3(BJ)": -18.0, "rev-vdW-DF2": -11.4, "RPBE": null, "ωB97M-V on a cluster": -23.8}, "spread_in_decades": 12.4}, {"celsius": 250, "log10_per_second": {"r²SCAN+rVV10": -3.8, "HSE06-D3(BJ)": -4.9, "rev-vdW-DF2": -1.2, "RPBE": null, "ωB97M-V on a cluster": -8.2}, "spread_in_decades": 7.0}, {"celsius": 600, "log10_per_second": {"r²SCAN+rVV10": 2.7, "HSE06-D3(BJ)": 2.0, "rev-vdW-DF2": 4.3, "RPBE": null, "ωB97M-V on a cluster": 0.1}, "spread_in_decades": 4.2}]}, {"of": "Backwards from the path's end over saddle 1. The molecule can desorb instead, so this doesn't rank gases by how readily they react.", "rates": [{"celsius": 25, "log10_per_second": {"r²SCAN+rVV10": -36.0, "HSE06-D3(BJ)": -34.6, "rev-vdW-DF2": -27.4, "RPBE": null, "ωB97M-V on a cluster": -43.1}, "spread_in_decades": 15.7}, {"celsius": 250, "log10_per_second": {"r²SCAN+rVV10": -14.9, "HSE06-D3(BJ)": -14.2, "rev-vdW-DF2": -10.1, "RPBE": null, "ωB97M-V on a cluster": -19.0}, "spread_in_decades": 8.9}, {"celsius": 600, "log10_per_second": {"r²SCAN+rVV10": -3.8, "HSE06-D3(BJ)": -3.3, "rev-vdW-DF2": -0.8, "RPBE": null, "ωB97M-V on a cluster": -6.2}, "spread_in_decades": 5.4}]}]}, "notes": ["Where two minima follow each other on the path, the saddle between them wasn't located. They can differ in conformation or in bonding.", "A separate search over sites and conformers found no product of this equation alone that lies more than 0.05 eV below this path's."], "states": {"about": "All of these are r²SCAN+rVV10's, unless a key names another method. An atom's number is its place in the cell, and a bonded neighbour is any atom within about 1.3 times the sum of the covalent radii, which at a saddle can be a mere contact. Energies count from the surface before the step, with any arriving gas far away. An imaginary wavenumber is from DFT's curvature along a direction that the optimiser's model gave, so its size is roughly a lower limit. A slab's gap and edges are those of the whole thin slab at its k-points, surface states and underside included, so they aren't the material's own. Those points omit Γ, so they can overstate even the slab's gap, and serve only to compare states. Where a molecule has no bound empty level, its LUMO is a state of its box. The dipole is the whole cell's, and is positive where its positive end is on top. Bader's charges are left out where their basins were doubtful, and on a slab with covalent bonds between like atoms, where their signs can mislead. Hirshfeld's are on another scale, and are usually several times smaller. ", "in_order": [{"state": "the surface before the step", "is": "a minimum", "lengths_Å": {"Si72–Ge46": 2.42}, "bonded_neighbours_Å": {"Ge46": "Si72 2.42, Ge39 2.46, Ge40 2.46, Ge37 2.46", "Si72": "Ge46 2.42, I74 2.46, I75 2.46, I73 2.46"}, "hirshfeld_charges_e": {"Ge46": -0.01, "Si72": 0.14}, "gap_eV": {"r²SCAN+rVV10": 1.49, "HSE06-D3(BJ)": 1.82}, "band_edges_from_the_vacuum_eV": {"r²SCAN+rVV10": {"highest_filled": -4.91, "lowest_empty": -3.42}, "HSE06-D3(BJ)": {"highest_filled": -5.1, "lowest_empty": -3.28}}, "dipole_e_Å": -0.15}, {"state": "the arriving gas", "is": "a molecule of I₂", "lengths_Å": {"I76–I77": 2.67}, "bonded_neighbours_Å": {"I76": "I77 2.67", "I77": "I76 2.67"}, "hirshfeld_charges_e": {"I76": 0.0, "I77": 0.0}, "homo_lumo_gap_eV": {"r²SCAN+rVV10": 2.16, "HSE06-D3(BJ)": 2.98}}, {"state": "the path's start", "is": "a minimum", "energy_eV": -0.51, "lengths_Å": {"Si72–I76": 5.94, "Ge46–I77": 5.73, "I76–I77": 2.72, "Si72–Ge46": 2.43}, "bonded_neighbours_Å": {"Ge46": "Si72 2.43, Ge40 2.46, Ge39 2.46, Ge37 2.47", "Si72": "Ge46 2.43, I75 2.45, I74 2.47, I73 2.50", "I76": "I77 2.72", "I77": "I76 2.72"}, "hirshfeld_charges_e": {"Ge46": -0.01, "Si72": 0.15, "I76": -0.01, "I77": 0.01}, "gap_eV": {"r²SCAN+rVV10": 0.79, "HSE06-D3(BJ)": 1.25}, "dipole_e_Å": -0.23}, {"state": "saddle 1", "is": "a saddle", "energy_eV": 1.19, "lengths_Å": {"Si72–I76": 5.45, "Ge46–I77": 3.09, "I76–I77": 2.82, "Si72–Ge46": 3.1}, "angles_deg": {"I77–I76–Si72": 18, "Ge46–Si72–I76": 80, "I76–I77–Ge46": 154, "Si72–Ge46–I77": 56}, "bonded_neighbours_Å": {"Ge46": "Ge40 2.48, Ge37 2.48, Ge39 2.53, I77 3.09", "Si72": "I75 2.48, I73 2.48, I74 2.52, I77 2.91", "I76": "I77 2.82", "I77": "I76 2.82, Si72 2.91, Ge46 3.09"}, "hirshfeld_charges_e": {"Ge46": 0.03, "Si72": 0.14, "I76": -0.08, "I77": 0.1}, "gap_eV": {"r²SCAN+rVV10": 0.49, "HSE06-D3(BJ)": 0.79}, "dipole_e_Å": -0.43}, {"state": "intermediate 1", "is": "a minimum", "energy_eV": 0.07, "lengths_Å": {"Si72–I76": 5.82, "Ge46–I77": 2.85, "I76–I77": 3.83, "Si72–Ge46": 4.67}, "other_bonds_since_the_reactants": "Si72–I77 formed"}, {"state": "intermediate 2", "is": "a minimum", "energy_eV": 0.1, "lengths_Å": {"Si72–I76": 4.01, "Ge46–I77": 2.8, "I76–I77": 3.27, "Si72–Ge46": 4.48}, "other_bonds_since_the_reactants": "Si72–I77 formed"}, {"state": "saddle 2", "is": "a saddle", "energy_eV": 0.19, "lengths_Å": {"Si72–I76": 3.31, "Ge46–I77": 2.75, "I76–I77": 3.26, "Si72–Ge46": 4.61}, "angles_deg": {"I77–I76–Si72": 46, "Ge46–Si72–I76": 94, "I76–I77–Ge46": 154, "Si72–Ge46–I77": 29}, "bonded_neighbours_Å": {"Ge46": "Ge37 2.45, Ge40 2.45, Ge39 2.46, I77 2.75", "Si72": "I73 2.42, I75 2.43, I74 2.49, I77 2.57", "I76": "I77 3.26", "I77": "Si72 2.57, Ge46 2.75, I76 3.26"}, "hirshfeld_charges_e": {"Ge46": 0.03, "Si72": 0.18, "I76": -0.33, "I77": 0.16}, "gap_eV": {"r²SCAN+rVV10": 0.98, "HSE06-D3(BJ)": 1.35}, "dipole_e_Å": -0.54}, {"state": "the path's end", "is": "a minimum", "energy_eV": -1.72, "lengths_Å": {"Si72–I76": 2.44, "Ge46–I77": 2.57, "I76–I77": 4.36, "Si72–Ge46": 6.85}, "bonded_neighbours_Å": {"Ge46": "Ge39 2.44, Ge40 2.44, Ge37 2.44, I77 2.57", "Si72": "I73 2.44, I76 2.44, I75 2.44, I74 2.44", "I76": "Si72 2.44", "I77": "Ge46 2.57"}, "hirshfeld_charges_e": {"Ge46": 0.05, "Si72": 0.17, "I76": -0.01, "I77": -0.08}, "gap_eV": {"r²SCAN+rVV10": 1.48, "HSE06-D3(BJ)": 1.82}, "dipole_e_Å": -0.15}, {"state": "the surface after the step", "is": "a minimum", "lengths_Å": {"Ge46–I77": 2.57}, "bonded_neighbours_Å": {"Ge46": "Ge40 2.44, Ge39 2.44, Ge37 2.44, I77 2.57", "I77": "Ge46 2.57"}, "hirshfeld_charges_e": {"Ge46": 0.05, "I77": -0.08}, "gap_eV": {"r²SCAN+rVV10": 1.49, "HSE06-D3(BJ)": 1.82}, "band_edges_from_the_vacuum_eV": {"r²SCAN+rVV10": {"highest_filled": -4.95, "lowest_empty": -3.46}, "HSE06-D3(BJ)": {"highest_filled": -5.14, "lowest_empty": -3.32}}, "dipole_e_Å": -0.18}, {"state": "the leaving gas", "is": "a molecule of SiI₄", "lengths_Å": {"Si72–I76": 2.44}, "bonded_neighbours_Å": {"Si72": "I75 2.44, I74 2.44, I76 2.44, I73 2.44", "I76": "Si72 2.44"}, "hirshfeld_charges_e": {"Si72": 0.17, "I76": -0.04}, "homo_lumo_gap_eV": {"r²SCAN+rVV10": 3.63, "HSE06-D3(BJ)": 4.26}}]}, "structures": {"about": "Positions in Å of the reacting groups and the atoms that hold them, with the vacuum along +z. The minima and saddles are r²SCAN+rVV10's. The slab is periodic in its plane, so two bonded atoms may be printed a cell apart.", "the path's start": "Ge37 1.99 8.07 14.12; Ge39 4.01 4.59 14.13; Ge40 6.01 8.10 14.11; Ge46 4.02 6.92 14.93; Si72 4.02 6.95 17.36; I73 5.81 5.51 18.35; I74 4.42 9.17 18.36; I75 1.91 6.14 18.32; I76 2.08 0.64 18.81; I77 3.96 2.59 18.68", "saddle 1": "Ge37 1.97 8.10 14.15; Ge39 4.01 4.67 14.14; Ge40 6.04 8.10 14.14; Ge46 4.01 7.03 15.07; Si72 3.98 8.01 18.02; I73 5.99 7.70 19.45; I74 4.02 10.53 18.00; I75 1.79 7.72 19.14; I76 4.05 2.61 18.77; I77 4.04 5.14 17.53", "saddle 2": "Ge37 1.97 8.10 14.06; Ge39 4.00 4.60 14.04; Ge40 6.05 8.10 14.13; Ge46 4.00 6.94 14.79; Si72 2.70 7.70 19.15; I73 3.56 7.09 21.33; I74 4.27 9.49 18.40; I75 0.52 8.77 19.03; I76 1.00 4.86 19.37; I77 3.18 6.03 17.25", "the path's end": "Ge37 1.98 8.09 14.07; Ge39 4.00 4.59 14.02; Ge40 6.03 8.09 14.05; Ge46 4.01 6.92 14.77; Si72 2.03 10.99 19.90; I73 2.31 11.10 22.32; I74 4.23 10.99 18.83; I75 0.77 12.92 19.11; I76 0.82 8.96 19.29; I77 4.09 6.85 17.33"}, "run_times": ["relaxations with the learned potential PET-MAD and D3(BJ) (75 atoms): 39 s on 8 vCPUs (AMD EPYC).", "search for the step's paths with the learned potential PET-MAD and D3(BJ) (77 atoms): 5,518 s on 16 vCPUs (AMD EPYC).", "starts for a second search with the learned potential PET-MAD and D3(BJ) (77 atoms): 242 s on 8 vCPUs (AMD EPYC).", "searches for saddles and their ends with a learned potential, and not DFT (77 atoms): 247 s on one shared H100.", "single points on a second search's paths with the learned potential PET-MAD and D3(BJ) (77 atoms): 67 s on 4 vCPUs (Intel Xeon).", "search for the lowest product with the learned potential PET-MAD and D3(BJ) (77 atoms): 118 s on 16 vCPUs (AMD EPYC).", "first guesses at the step's saddles with the learned potential PET-MAD and D3(BJ) (77 atoms): 313 s on 16 vCPUs (AMD EPYC).", "relaxations with a learned potential, and not DFT (72 atoms): 21 s on one shared H100.", "checks of the proposed structures with the learned potential PET-MAD and D3(BJ) (77 atoms): 28 s on 8 vCPUs (Intel Xeon).", "single points of a molecule or a capped cluster in HSE06-D3(BJ), ωB97M-V, r²SCAN+rVV10, in a triple-zeta basis, in PySCF, 5 runs (17 to 19 atoms): 240 to 677 s each on 16 vCPUs (AMD EPYC, Intel Xeon).", "single points of a molecule or a capped cluster in HSE06-D3(BJ), ωB97M-V, r²SCAN+rVV10, in a triple-zeta basis, in PySCF, 3 runs (2 to 14 atoms): 21 to 137 s each on 8 vCPUs (AMD EPYC)."]}